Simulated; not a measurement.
{"formula": "BaSnV2O8", "space_group": "C2/m", "property": "dielectric response", "method": {"name": "r²SCAN perturbation theory, at 0 K", "program": "dft", "known_error": "In our tests against measurements, in r²SCAN, electronic permittivities under 5, in transition metals' compounds, were typically 10% off (4 crystals), and static ones under 20 were 4% off (85, mostly measured at room temperature)."}, "notes": ["The indices and the reflectance, at normal incidence, hold well below the gap and above the vibrations, and the polarisability is by Clausius and Mossotti's relation. A single permittivity is a mean over directions, and the single index and the reflectance follow from the mean electronic permittivity. The principal indices are listed lowest first, and the birefringence is their spread.", "Tensors have x along a and y in the plane of a and b, and a Born tensor is that of the atom at its site's listed position, with a row for each direction of the field. An element's sites are numbered in the structure's order.", "The listed frequencies are harmonic, at Γ and transverse, with each degenerate set given once. Stability away from Γ wasn't calculated.", "The values leave out spin–orbit coupling.", "The remaining notes are on the crystal's structure and ground state.", "In our tests on thirteen oxides of pentavalent V, the gap in r²SCAN was from 13% narrower than the measured one to 30% wider, and more often wider."], "structure": {"cell": {"a": 8.68, "b": 5.67, "c": 7.754, "beta": 93.83}, "sites": [["Ba", "2a", 0, 0, 0], ["Sn", "2c", 0, 0, 0.5], ["V", "4i", 0.3736, 0, 0.7109], ["O", "4i", 0.2324, 0, 0.55], ["O", "4i", 0.3087, 0, 0.9066], ["O", "8j", 0.0158, 0.2444, 0.3065]], "relaxed_in": "r²SCAN", "starting_structure": "a calculated one, made by putting other elements into a structure from the Materials Project or the Crystallography Open Database and relaxing it with the learned potential PET-OMat"}, "values": {"static_permittivity": 11.2, "electronic_permittivity": 3.43, "ionic_permittivity": 7.77, "refractive_index": 1.85, "principal_refractive_indices": [1.822, 1.838, 1.894], "birefringence": 0.072, "reflectance_below_the_gap": 0.089, "electronic_polarisability_Å3_per_formula_unit": 20.3, "static_permittivity_tensor": [[9.25, 0, -0.09], [0, 16.7, 0], [-0.09, 0, 7.63]], "electronic_permittivity_tensor": [[3.32, 0, 0.01], [0, 3.59, 0], [0.01, 0, 3.38]], "born_charges_e": [{"site": "Ba", "mean": 2.83, "tensor": [[2.43, 0, 0.34], [0, 2.69, 0], [-0.38, 0, 3.37]]}, {"site": "Sn", "mean": 4.99, "tensor": [[5.19, 0, -1.35], [0, 5.59, 0], [1.04, 0, 4.17]]}, {"site": "V", "mean": 3.62, "tensor": [[3.39, 0, 0.49], [0, 4.03, 0], [-0.22, 0, 3.45]]}, {"site": "O1", "mean": -1.82, "tensor": [[-2.8, 0, -1.29], [0, -0.91, 0], [-1.36, 0, -1.75]]}, {"site": "O2", "mean": -1.57, "tensor": [[-1.3, 0, 0.6], [0, -0.82, 0], [0.98, 0, -2.59]]}, {"site": "O3", "mean": -2.07, "tensor": [[-1.55, -1.21, 0.35], [-1.2, -3.22, 0.4], [0.14, 0.4, -1.44]]}], "infrared_active_frequencies_cm-1": [37, 61, 125, 133, 171, 203, 223, 247, 315, 336, 337, 398, 468, 481, 751, 804, 879, 935], "permittivity_that_each_adds": [2.64, 0.86, 0.88, 0.04, 0.11, 0.54, 0.57, 0.61, 0.04, 0.12, 0.04, 0.16, 0.0, 0.09, 0.51, 0.25, 0.25, 0.06], "other_optical_frequencies_cm-1": [113, 124, 166, 172, 233, 313, 357, 384, 386, 427, 457, 715, 782, 928, 960], "highest_polar_longitudinal_frequency_cm-1": 993}, "ground_state": {"method": "r²SCAN", "program": "dft", "energy_above_hull_meV_per_atom": 0, "magnetic_order": "none"}, "notes_on_the_results": {"notes": ["Of the 7.77 that the ions add to the mean permittivity, 2.64 comes from the vibration at 37 cm⁻¹ (kinetic energy 60% Ba and 27% O), 0.88 from that at 125 cm⁻¹ (44% O, 40% Ba and 13% V) and 0.86 from that at 61 cm⁻¹ (70% Ba and 15% Sn). The polar vibrations' mean frequency, weighted by what each adds and taken over inverse squares, is 58 cm⁻¹.", "The lowest optical vibration's kinetic energy is 60% Ba and 27% O, and the highest one's 69% O and 31% V.", "The structure's symmetry forbids piezoelectricity."]}, "run_times": {"this_property": ["r²SCAN DFPT Γ-point phonons, permittivity and Born charges with their ground state (12 atoms, 48 k-points, further k-points of its own for the field's response): 24 s on 16 vCPUs (AMD EPYC)."]}}